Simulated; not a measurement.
{"formula": "K2CuHgF6", "space_group": "I4/m", "property": "relaxed structure and formation energy", "method": {"name": "r²SCAN", "program": "dft", "known_error": "On oxides and halides in our tests, it missed measured formation enthalpies by 0.07 eV per atom and volumes by 1% on average. Its competing phases and elements may have used any of our builds. Put on one zero, their energies agreed within 0.13 meV per atom in nine of ten, but about one magnetic run in fifty ended in another state."}, "notes": ["A learned potential took the relaxation's first steps, and DFT finished it. No distortion of lower symmetry was looked for, except any that an order of spins or orbitals brings, so the crystal may be unstable against one.", "The values with spin–orbit coupling rest on a further run, with no atom moved and the spins started along c. All the others leave it out.", "The hull is built from a list of measured and predicted phases of these elements, in the same method. Most of those were relaxed by a learned potential and then loosely by DFT, which in a few left the potential's cell as it was.", "In our tests the cohesive energies of 22 transition metals missed by 0.4 eV per atom on average, and a compound carries its elements' errors in proportion.", "A label such as F1 counts that element's sites, in the structure's order.", "The formation energy is relative to bcc K, fcc Cu, solid Hg and F₂ molecules.", "Our list of phases has no other structure of this formula, so none was compared.", "r²SCAN can choose the wrong magnetic order, or give one to a crystal that really has none."], "caution": "Some of these results are doubtful; see the notes after them.", "values": {"formation_energy_eV_per_atom": -2.27, "energy_above_hull_meV_per_atom": 14, "cohesive_energy_eV_per_atom": 3.4, "band_gap_eV": 1.22, "gap_is_direct": false, "least_direct_gap_eV": 1.48, "density_g_per_cm3": 4.93, "volume_Å3_per_atom": 15.38, "magnetic_order": "ferromagnetic", "kind_of_order_is_decided_in_this_method": false, "net_moment_μB_per_formula_unit": 1.0, "formation_energy_with_spin_orbit_eV_per_atom": -2.265, "band_gap_with_spin_orbit_eV": 1.21, "dimensions_of_bonding": 3, "is_polar": false, "nearest_neighbours_Å": {"Cu–F": 1.9, "Hg–F": 2.15, "K–F": 2.73}, "neighbours": {"K": "8 F (4 at 2.73 and 4 at 2.94 Å) [4 more F at 3.44 Å]", "Cu": "6 F (4 at 1.90 and 2 at 2.31 Å) [CuF₆ octahedron, uneven bonds]", "Hg": "6 F (2 at 2.15 and 4 at 2.38 Å)", "F1": "1 Hg at 2.15 Å, 1 Cu at 2.31 Å (Hg–F–Cu 180°) and 4 K at 2.94 Å", "F2": "1 Cu at 1.90 Å, 1 Hg at 2.38 Å (Cu–F–Hg 151°) and 2 K at 2.73 Å"}, "shortest_distances_of_other_pairs_Å": {"K–Cu": 3.69, "K–Hg": 3.69}, "lowest_mixture_of_other_formulas": [{"formula": "KCuF3", "space_group": "I4/mcm", "share_of_atoms": 0.5, "formation_energy_eV_per_atom": -2.39, "structure_is_from": "the Materials Project"}, {"formula": "KHgF3", "space_group": "Pmma", "share_of_atoms": 0.5, "formation_energy_eV_per_atom": -2.177, "structure_is_from": "Alexandria"}], "energy_above_that_mixture_meV_per_atom": 14}, "structure": {"cell": {"a": 5.872, "c": 8.921}, "sites": [["K", "4d", 0, 0.5, 0.25], ["Cu", "2a", 0, 0, 0], ["Hg", "2b", 0, 0, 0.5], ["F", "4e", 0, 0, 0.259], ["F", "8h", 0.1565, 0.284, 0]], "relaxed_in": "r²SCAN", "before_relaxation": {"source": "a calculated one from the Open Quantum Materials Database", "space_group": "I4/m", "cell": {"a": 5.817, "c": 8.628}, "sites": [["K", "4d", 0, 0.5, 0.25], ["Cu", "2a", 0, 0, 0], ["Hg", "2b", 0, 0, 0.5], ["F", "4e", 0, 0, 0.2381], ["F", "8h", 0.1706, 0.2918, 0]]}}, "notes_on_the_results": {"notes": ["Through its 6 F, Cu shares corners with 6 Hg. Through its 6 F, Hg shares corners with 6 Cu. That count leaves out K.", "The magnetic order is undecided, since the lowest states are too close to rank with confidence.", "The gap depends on the order: in r²SCAN and on the same k-points, another state, with opposed spins and no net moment, has a gap that is 0.31 eV wider.", "The band gap is indirect, from Γ to the zone-boundary point k = (0.5, 0.5, 0.5). Both edges of the gap belong to the minority spin. The least direct gap within one spin lies at the zone-boundary point k = (0.5, 0.5, 0.5). Here k is in the reciprocal axes of the conventional cell.", "Without a U, the gap in r²SCAN of a compound with moments on an open d shell can be several times too narrow."]}, "run_times": {"relaxation_and_ground_state": ["The learned potential PET-MAD, first guess at the structure, which DFT may not use (10 atoms): 17 s on 4 vCPUs (AMD EPYC).", "r²SCAN single point, 6 runs: from 6 s (10 atoms, 4×4×4 k-mesh, light settings) to 22 s (10 atoms, 245 k-points, spin-polarised) on 4 vCPUs (Intel Xeon), summing to 81 s.", "r²SCAN single point, 5 runs (spin-polarised): from 9 s (20 atoms, 32 k-points, light settings) to 68 s (40 atoms, 128 k-points) on 16 vCPUs (Intel Xeon), summing to 2.3 min.", "r²SCAN relaxation (10 atoms, 5×5×5 k-mesh, spin-polarised, 7 steps): 11 s on 16 vCPUs (Intel Xeon).", "r²SCAN single point with band energies, 3 runs (10 atoms, 8×8×8 k-mesh, spin-polarised): from 9 s (bands at 15 k-points) to 21 s (bands at 75 k-points) on 16 vCPUs, summing to 47 s.", "r²SCAN single point with band energies (10 atoms, 4×4×4 k-mesh, bands at 13 k-points, spin-polarised): 9 s on 4 vCPUs (Intel Xeon).", "r²SCAN+SOC single point with band energies (10 atoms, 4×4×4 k-mesh, bands at 13 k-points): 16 s on 16 vCPUs (Intel Xeon).", "Together these used 63 vCPU-minutes."]}}